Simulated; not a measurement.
{"formula": "VSbTe4", "space_group": "C2/m", "property": "band gap", "method": {"name": "HSE06, without phonons or spin–orbit coupling", "program": "dft", "known_error": "In our tests HSE06 left no gap in two magnets that are measured to have one of about 1 eV or more."}, "notes": ["The calculation keeps the crystal's symmetry, so it could miss a gap that needs orbitals or charges to order, or atoms to pair.", "The remaining notes are on the crystal's structure and ground state.", "r²SCAN+rVV10 can give a metal moments that are too large, or that the real one lacks, and can choose the wrong order."], "caution": "The crystal's structure or ground state is in some doubt; see the notes after the results.", "structure": {"cell": {"a": 13.264, "b": 3.783, "c": 7.26, "beta": 99.1}, "sites": [["V", "2a", 0, 0, 0], ["Sb", "2d", 0, 0.5, 0.5], ["Te", "4i", 0.1304, 0, 0.3342], ["Te", "4i", 0.3765, 0, 0.1233]], "relaxed_in": "r²SCAN+rVV10", "starting_structure": "a calculated one from the Alexandria database"}, "values": {"band_gap_eV": 0.0}, "ground_state": {"method": "r²SCAN+rVV10", "program": "dft", "energy_above_hull_meV_per_atom": 88, "band_gap_eV": 0.0, "band_gap_with_spin_orbit_eV": 0.0, "magnetic_order": "ferromagnetic", "kind_of_order_is_decided_in_this_method": false}, "notes_on_the_results": {"notes": ["Neither spin has a gap at the Fermi level in HSE06.", "The remaining notes are on the crystal's structure and ground state.", "The magnetic order is undecided, since the lowest states are too close to rank with confidence."]}, "run_times": {"this_property": ["HSE06 single point with band energies, 2 runs (6 atoms, 80 k-points, bands at 6 k-points, spin-polarised): 45 to 46 s each on 16 vCPUs (AMD EPYC).", "PBEsol+U single point, 2 runs (6 atoms, 15 k-points, spin-polarised): 5 to 8 s each on 4 vCPUs (AMD EPYC).", "PBEsol+U search for the lowest filling of the orbitals (6 atoms, 15 k-points, spin-polarised, light settings): 75 s on 4 vCPUs (AMD EPYC).", "Together these used 30 vCPU-minutes."]}}